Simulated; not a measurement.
{"formula": "RbNaTiF6", "space_group": "P312", "property": "electric field gradients and quadrupole couplings", "method": {"name": "r²SCAN", "program": "dft", "known_error": "In our tests on 74 crystals, 83 quadrupole couplings of various elements lay typically 10% from the measured ones, and within 25% four times in five, though small ones can be far off."}, "notes": ["The gradients are for atoms at rest. Vzz is the tensor's principal value of largest size. A coupling is the size of eQVzz/h, for the isotope's tabulated quadrupole moment Q (Stone, IAEA, INDC(NDS)-0833, 2021).", "The remaining notes are on the crystal's structure and ground state.", "The gap of a halide in r²SCAN is typically 25 to 35% too narrow, by our tests."], "values": {"sites": {"Rb": {"Vzz_1e21_V_per_m2": -2.29, "asymmetry": 0.0, "isotope": "87Rb", "quadrupole_coupling_size_MHz": 7.4, "highest_NQR_line_MHz": 3.7}, "Na": {"Vzz_1e21_V_per_m2": 0.69, "asymmetry": 0.0, "Vzz_axis": "along c", "isotope": "23Na", "quadrupole_coupling_size_MHz": 1.74, "highest_NQR_line_MHz": 0.87}, "Ti": {"Vzz_1e21_V_per_m2": 0.28, "asymmetry": 0.0, "isotope": "49Ti", "quadrupole_coupling_size_MHz": 1.67, "highest_NQR_line_MHz": 0.359}, "F": {"Vzz_1e21_V_per_m2": 4.6, "asymmetry": 0.11}}}, "structure": {"cell": {"a": 5.662, "c": 5.769}, "sites": [["Rb", "1a", 0, 0, 0], ["Na", "1d", "1/3", "2/3", 0.5], ["Ti", "1f", "2/3", "1/3", 0.5], ["F", "6l", 0.4051, 0.0521, 0.6858]], "relaxed_in": "r²SCAN", "starting_structure": "a calculated one from the Alexandria database"}, "ground_state": {"method": "r²SCAN", "program": "dft", "energy_above_hull_meV_per_atom": 21, "magnetic_order": "none"}, "run_times": {"this_property": ["r²SCAN single point with electric field gradients (9 atoms, 7×7×7 k-mesh): 10 s on 4 vCPUs (Intel Xeon)."]}}